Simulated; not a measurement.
{"formula": "Co4Nb2O9", "space_group": "P-3c1", "property": "relaxed structure and ground state", "method": {"name": "HSEsol", "program": "dft", "in_general": "The crystal is relaxed with density functional theory in a plane-wave PAW code, using HSEsol, a hybrid of PBEsol with a quarter of exact exchange at short range, with spin. DFT starts from a learned potential's guess (PET-MAD or PET-OMat) where that lies near the starting structure, and from the starting structure too where the guess goes far. A few collinear magnetic orders are tried wherever a moment survives, and the relaxation keeps the starting symmetry unless such an order lowers it. All this is at 0 K, for perfectly ordered crystals, without zero-point energy, spin–orbit coupling, a Hubbard U or long-range dispersion forces. Here r²SCAN relaxes each crystal first and searches its magnetic orders. HSEsol then relaxes it again on a coarser k-mesh, and its energy is corrected to the usual mesh by the change that r²SCAN shows between the two. In HSE06, where we tested it, that leaves an error of about 2 meV per atom in an insulator, and up to 20 in a metal. Where both functionals give a crystal no moments and a gap of over 0.15 eV, and r²SCAN shows that the coarser mesh displaces its structure, that is corrected in the same way.", "caveats": ["The hcp Co that was compared keeps the crystal's symmetry. In our tests in HSE06, a state of its d orbitals with lower symmetry lay up to 0.11 eV per atom below that, though still above fcc Co.", "HSEsol keeps HSE06's screening length, which HSE06's authors chose partly by its agreement with 13 solids' measured band gaps, and this crystal may have been among them."]}, "notes": ["The hcp Co that was compared keeps the crystal's symmetry. In our tests in HSE06, a state of its d orbitals with lower symmetry lay up to 0.11 eV per atom below that, though still above fcc Co."], "values": {"volume_Å3_per_atom": 10.54, "density_g_per_cm3": 5.94, "formation_energy_eV_per_atom": -2.116, "band_gap_eV": 3.13, "least_direct_gap_eV": 3.16, "magnetic_order": "antiferromagnetic", "net_spin_moment_μB_per_formula_unit": 0.0, "largest_atomic_spin_moment_μB": 2.59}, "structure": {"cell": {"a": 5.115, "c": 13.961}, "sites": [["Co", "4d", "1/3", "2/3", 0.0154], ["Co", "4d", "1/3", "2/3", 0.3068], ["Nb", "4c", 0, 0, 0.1418], ["O", "6f", 0.2881, 0, 0.25], ["O", "12g", 0.0232, 0.3432, 0.9158]], "relaxed_in": "HSEsol", "starting_structure": "a measured one from the Crystallography Open Database", "before_relaxation": {"space_group": "P-3c1", "cell": {"a": 5.174, "c": 14.146}, "sites": [["Co", "4d", "1/3", "2/3", 0.0138], ["Co", "4d", "1/3", "2/3", 0.307], ["Nb", "4c", 0, 0, 0.1422], ["O", "6f", 0.2876, 0, 0.25], ["O", "12g", 0.0235, 0.3414, 0.9153]]}}, "measured": ["Measured at 297 K: a = 5.174 Å and c = 14.146 Å (Acta Crystallographica E, 2006; COD 2208889). The relaxed volume is 3.5% smaller. In the measured cell, the relaxed fractional coordinates put every atom within 0.03 Å of its measured place."], "notes_on_the_results": {"notes": ["Relaxed Co₄Nb₂O₉: space group P-3c1, 30 atoms in the primitive cell, 10.54 Å³ per atom, 5.94 g/cm³", "Neighbours: Co1 has 6 O (3 at 2.04 and 3 at 2.14 Å) [CoO₆ octahedron, angles 82 to 100°]. Co2 has 6 O (3 at 2.00 and 3 at 2.22 Å) [CoO₆ octahedron, uneven bonds, angles 78 to 105°]. Nb has 6 O (3 at 1.88 and 3 at 2.11 Å) [NbO₆ octahedron, uneven bonds, angles 74 to 103°]. O1 has 2 Co at 2.00 Å and 2 Nb at 2.11 Å. O2 has 1 Nb at 1.88 Å and 3 Co (1 at 2.04, 1 at 2.14 and 1 at 2.22 Å). The shortest Co–Co distance is 2.91 Å, Nb–Nb 3.02 Å and Co–Nb 3.04 Å.", "Formation energy: −2.116 eV per atom, from ferromagnetic fcc Co (space group Fm-3m; HSEsol puts this form 172 meV per atom lower than hcp Co), bcc Nb (space group Im-3m) and O₂ molecules.", "Magnetism: antiferromagnetic, with no net moment. Spins are parallel out to 2.98 Å, and opposed in all of the Co2–Co2 pairs at 3.35 Å and in none of the Co1–Co2 pairs at 3.86 Å. The spins form (001) layers 1.6 to 2.7 Å apart, three up and three down. The moments within atomic spheres, whose radii are about 0.4 of each atom's shortest bond and so grow with it, are Co1 ±2.59, Co2 ±2.56, O2 ±0.08 μB. r²SCAN searched the magnetic orders from 53 collinear starts, and its best with opposed spins was then relaxed in HSEsol, as were parallel spins. In HSEsol it lies 2.2 meV per Co below them. In r²SCAN itself, the best order with opposed spins lies 2.7 meV per Co below parallel spins.", "r²SCAN had relaxed the crystal to 10.76 Å³ per atom.", "Band gap (HSEsol): 3.13 eV, indirect, from a point near k = (0.17, 0, 0.33) to L. The least direct gap is 3.16 eV, at L. On this structure r²SCAN's gap is 0.92 eV, and direct, at A. Here k is in the reciprocal axes of the conventional cell."]}, "run_times": {"this_calculation": ["The learned potential PET-OMat, first guess at the structure, which DFT may not use (30 atoms): 7 s on 4 vCPUs (Intel Xeon).", "r²SCAN single point, 14 runs (30 atoms): from 13 s (36 k-points, spin-polarised) to 51 s (50 k-points, spin-polarised, light settings) on 4 vCPUs, summing to 6.5 min.", "r²SCAN single point, 44 runs (spin-polarised): from 6 s (30 atoms, 50 k-points, light settings) to 64 s (60 atoms, 36 k-points, light settings) on 16 vCPUs, summing to 14 min.", "r²SCAN relaxation (30 atoms, 72 k-points, spin-polarised, 7 steps): 40 s on 16 vCPUs (AMD EPYC).", "r²SCAN single point, 5 runs (30 atoms, 50 k-points, spin-polarised, light settings): 21 to 65 s each on 16 vCPUs (AMD EPYC), summing to 3.0 min.", "HSEsol single point, 4 runs (30 atoms, 36 k-points, spin-polarised): 95 s to 6.9 min each on 32 vCPUs, summing to 14 min.", "PBEsol+U single point, 4 runs (30 atoms, 9 k-points, spin-polarised): 6 to 7 s each on 4 vCPUs (AMD EPYC), summing to 27 s.", "PBEsol+U search for the lowest filling of the orbitals, 2 runs (30 atoms, 9 k-points, spin-polarised, light settings): 1.9 to 2.1 min each on 4 vCPUs (AMD EPYC).", "HSEsol relaxation, 2 runs (30 atoms, 36 k-points, spin-polarised, 6 steps): 12 to 16 min each on 32 vCPUs (Intel Xeon).", "r²SCAN single point with band energies, 2 runs (30 atoms, 144 k-points, spin-polarised): 18 s (bands at 8 k-points) and 24 s (bands at 79 k-points) on 16 vCPUs (AMD EPYC).", "HSEsol single point with band energies (30 atoms, 36 k-points, bands at 3 k-points, spin-polarised): 5.2 min on 16 vCPUs (AMD EPYC).", "Together these used 30 vCPU-hours."]}}